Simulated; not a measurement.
{"material": "amorphous SiO₂/largely crystalline HfO₂ with an oxide layer of 75% Y and 25% Eu", "family": "dipole layers between amorphous silica and largely crystalline hafnia", "design": {"dopant": "Y", "codopant": "Eu", "share": 25}, "added_cations_1e14_per_cm2": {"Eu": 1.81, "Y": 5.44}, "method": "Learned potentials made this structure. NEP89 quenched the two films, and PET-MAD relaxed them, and then, with every mass set to 25 u, melted the middle of the stack at 5000 K, held it at 3200 K for 4.5 ps, cooled it to 1400 K in 9 ps and then to 100 K, and relaxed it. r²SCAN in VASP at 420 eV (PAW, Γ point, dipole correction) then relaxed it for up to 12 steps, towards 0.12 eV/Å. Atoms tagged 0 stayed where the potentials put them, and those tagged 2 moved as one body. A threshold shift is the vacuum step of a blank, which is the same stack with a layer of HfO₂, less this stack's. The learned potential is poor for open 4f shells, so it melted Y in place of Eu, and only the DFT relaxation tells the two apart. There Eu is trivalent, with its 4f electrons held in the core, so their levels are left out of the gap. Our DFT code has no PAW file of Eu, Gd or Yb with 4f in the core, so VASP calculated these cells. The undoped ones are our DFT code's.", "check_against_measurements": "This method missed its check: for six elements, differences between mean shifts were 0.32 V off, where 0.25 was allowed and predicting no change gives 0.44. That supports a large change's direction, and not its size. The other quantities are unchecked. No measured shift was compared for Eu. Measured with Y alone, in other stacks: −0.14 V for 0.1 nm of its oxide, and −0.22 V for 0.7 nm (Zheng et al., IEEE Transactions on Electron Devices, 2022).", "limits": "There is no silicon channel, gate metal or fixed charge, and the layer was put at the interface by hand. The potentials have no explicit long-range electrostatics. PET-MAD's energies favour large dipoles more than r²SCAN's do, so it probably exaggerates differences between layers. The slab's free faces can set its gap. The melt's height is fixed by an assumed volume for each oxide, which the added thickness mostly repeats.", "note": "This is one small glass. Its step scatters from glass to glass by 0.6 to 1.2 V, depending on the layer, so only the mean of many is a prediction. A state's shares are of its weight inside VASP's PAW spheres, and another division would give other shares.", "zero_of_the_shifts": "The blank only adds HfO₂ to HfO₂, which should shift nothing, yet its vacuum step lies 0.26 ± 0.05 V from that of the stack with no layer, for an unknown cause. So the zero of these shifts is unsure by about that much, and those from the blank were mostly more negative than the measured ones.", "threshold_shift_of_all_cells_V": {"mean": -0.601, "standard_error": 0.073, "cells": 128, "mean_from_the_stack_with_no_layer": -0.336}, "r2SCAN": {"vacuum_step_hafnia_less_silica_eV": 0.807, "slab_gap_eV": 3.976, "highest_filled_state_shares": {"Si": 0.0, "O": 0.95, "Hf": 0.05, "Eu": 0.0, "Y": 0.0}, "lowest_empty_state_shares": {"Si": 0.2, "O": 0.4, "Hf": 0.03, "Eu": 0.27, "Y": 0.09}, "threshold_shift_V": -1.204, "largest_force_left_eV_per_angstrom": 0.108, "dopants": {"Eu": {"effective_coordination_number": 6.22, "oxygen_bond_angstrom": 2.357, "share_of_its_oxygens_on_Si": 0.64, "share_of_its_oxygens_on_Hf": 0.29}, "Y": {"effective_coordination_number": 5.38, "oxygen_bond_angstrom": 2.269, "share_of_its_oxygens_on_Si": 0.61, "share_of_its_oxygens_on_Hf": 0.5}}, "Si_O_Si_bridges": 39, "oxygens_on_one_Si": 18, "O_O_bonds": 0}, "structure_from_the_learned_potentials": {"cell_angstrom": [10.5, 10.5, 30.0], "elements": "Si O O Si Si Si Si O O Si Si O Si O O O O O O Si O O Si O O O O Si O Si O Si O O O O O O Si O O O Si O Si O Si Si O Si O Si Si O O Si O O O O O O O Si O Si O O O O O O O O O O Hf O O O O O O Hf Hf O Hf Hf Hf Hf O Hf O O Hf Hf Hf O O O O O O Hf Hf O O O O O O O Hf O O Hf O O O O O Hf O Hf O O O O O O O Hf O Hf O Hf Hf O O O Hf O Hf Hf Eu O Y Y O O O Y Y O O O O O O O Eu Y O Y", "tags": "11100111110010101000110110011010100010101011100001110010100110110111010111121121121111111211121121112122112111212211122121112212122112112111221111111111111111111111", "positions_angstrom": [[5.15, 2.607, 14.651], [4.562, 5.054, 10.32], [4.922, 7.538, 13.993], [3.596, 3.694, 6.577], [5.059, 10.08, 8.397], [9.105, 4.189, 11.666], [3.628, 5.924, 11.319], [8.307, 0.114, 11.802], [6.049, 3.776, 15.289], [4.966, 8.357, 15.4], [6.963, 6.134, 8.164], [6.933, 4.547, 8.455], [9.495, 9.774, 11.14], [4.485, 0.013, 5.186], [9.104, 3.212, 12.931], [4.47, 0.942, 7.701], [3.59, 3.302, 14.387], [0.477, 1.61, 7.844], [4.698, 9.013, 7.249], [1.615, 8.083, 7.036], [8.785, 1.305, 14.909], [10.316, 5.882, 9.302], [4.222, 6.594, 6.53], [3.292, 5.844, 15.489], [8.15, 3.597, 10.566], [10.227, 4.294, 7.186], [6.672, 10.283, 8.563], [5.33, 8.033, 12.509], [3.377, 2.723, 10.72], [5.058, 1.201, 6.183], [0.218, 4.169, 11.281], [3.952, 9.093, 5.785], [10.041, 10.421, 9.721], [4.401, 7.62, 5.249], [2.312, 8.982, 5.826], [0.42, 6.954, 6.963], [4.208, 7.412, 11.492], [8.428, 6.353, 7.462], [4.334, 3.555, 9.705], [5.656, 6.439, 7.272], [0.188, 9.609, 12.309], [4.059, 3.789, 8.124], [0.052, 9.034, 13.851], [2.972, 0.998, 12.966], [7.205, 3.244, 9.329], [4.502, 2.638, 5.733], [7.608, 0.792, 7.664], [0.862, 3.185, 7.661], [8.03, 2.126, 8.536], [7.917, 7.059, 11.066], [4.788, 1.441, 15.773], [0.936, 4.995, 10.048], [9.959, 5.845, 7.702], [2.048, 3.235, 6.561], [9.006, 8.216, 10.849], [10.395, 0.1, 8.098], [7.136, 6.785, 9.66], [1.39, 3.783, 9.088], [3.802, 5.15, 5.928], [4.444, 9.996, 9.857], [5.502, 9.628, 12.581], [8.996, 0.065, 7.235], [5.312, 7.306, 16.615], [9.664, 2.545, 14.347], [0.916, 9.347, 7.837], [2.958, 4.901, 14.272], [5.758, 2.7, 9.884], [6.788, 7.41, 12.155], [6.688, 1.162, 6.348], [2.121, 5.872, 10.673], [2.917, 7.122, 7.444], [8.712, 5.769, 11.859], [3.732, 2.464, 20.69], [9.198, 3.978, 17.922], [8.696, 9.091, 17.302], [6.715, 0.349, 24.814], [7.791, 3.303, 19.376], [0.689, 8.959, 17.753], [8.645, 6.125, 23.173], [2.31, 6.295, 17.866], [1.392, 4.681, 13.926], [9.909, 4.085, 22.432], [1.076, 1.079, 17.83], [5.384, 1.41, 17.83], [0.509, 4.862, 18.032], [4.985, 6.784, 19.264], [7.66, 4.148, 16.467], [6.715, 5.953, 19.962], [0.047, 2.414, 21.352], [5.243, 5.925, 23.683], [9.096, 7.599, 21.03], [5.516, 2.457, 21.711], [6.169, 4.053, 20.428], [3.556, 9.517, 23.641], [4.745, 8.766, 19.908], [10.186, 5.956, 21.749], [7.582, 7.703, 22.467], [3.567, 9.161, 15.589], [6.383, 9.198, 15.466], [7.968, 6.131, 15.697], [6.627, 4.927, 24.657], [9.392, 3.827, 15.305], [0.347, 7.626, 22.937], [5.475, 9.968, 23.623], [2.39, 6.822, 19.796], [6.631, 8.626, 20.832], [7.389, 2.792, 22.724], [6.222, 6.248, 21.919], [4.406, 3.11, 18.043], [3.575, 7.602, 21.317], [1.967, 2.588, 22.558], [7.232, 2.317, 17.459], [2.719, 0.66, 22.386], [6.041, 7.996, 23.793], [8.843, 1.893, 20.273], [7.334, 0.028, 20.208], [3.129, 4.916, 19.819], [6.36, 0.381, 22.006], [4.601, 4.212, 22.66], [6.034, 9.99, 18.708], [3.489, 6.657, 24.185], [2.893, 4.112, 21.676], [9.223, 9.837, 19.948], [2.551, 2.548, 18.832], [8.524, 9.383, 23.085], [9.868, 0.917, 22.528], [1.363, 0.935, 20.571], [8.88, 2.512, 24.763], [0.106, 6.245, 16.576], [1.816, 5.751, 22.151], [4.436, 1.403, 23.21], [1.894, 10.1, 19.1], [6.283, 1.73, 19.803], [8.157, 1.041, 23.644], [3.66, 10.173, 20.835], [10.216, 9.357, 21.887], [8.281, 4.168, 23.858], [0.95, 3.515, 19.882], [0.354, 6.246, 19.618], [7.902, 7.151, 18.622], [2.439, 7.784, 22.941], [1.434, 9.715, 22.689], [9.699, 8.107, 18.994], [7.355, 7.694, 16.746], [1.868, 7.692, 16.249], [1.913, 3.69, 17.329], [9.972, 0.176, 16.652], [4.297, 5.29, 17.593], [0.843, 9.921, 15.035], [8.996, 8.937, 14.286], [3.502, 0.733, 18.338], [7.373, 10.444, 13.733], [9.954, 5.908, 14.588], [3.15, 8.522, 18.7], [0.784, 7.59, 14.112], [6.629, 4.948, 18.003], [3.584, 5.175, 12.757], [5.782, 1.845, 13.371], [0.999, 8.562, 20.301], [0.7, 2.062, 14.199], [1.956, 2.859, 12.541], [2.656, 0.721, 15.049], [8.538, 4.992, 20.347], [4.643, 0.866, 11.52]]}, "structure_after_r2SCAN": {"cell_angstrom": [10.5, 10.5, 30.0], "elements": "Si O O Si Si Si Si O O Si Si O Si O O O O O O Si O O Si O O O O Si O Si O Si O O O O O O Si O O O Si O Si O Si Si O Si O Si Si O O Si O O O O O O O Si O Si O O O O O O O O O O Hf O O O O O O Hf Hf O Hf Hf Hf Hf O Hf O O Hf Hf Hf O O O O O O Hf Hf O O O O O O O Hf O O Hf O O O O O Hf O Hf O O O O O O O Hf O Hf O Hf Hf O O O Hf O Hf Hf Eu O Y Y O O O Y Y O O O O O O O Eu Y O Y", "tags": "11100111110010101000110110011010100010101011100001110010100110110111010111121121121111111211121121112122112111212211122121112212122112112111221111111111111111111111", "positions_angstrom": [[5.057, 2.776, 14.47], [4.597, 5.067, 10.306], [4.739, 7.72, 13.855], [3.596, 3.694, 6.577], [5.059, 10.08, 8.397], [9.117, 4.285, 11.614], [3.647, 6.008, 11.224], [8.255, 0.265, 11.686], [6.0, 3.96, 14.998], [4.839, 8.578, 15.239], [6.963, 6.134, 8.164], [6.933, 4.547, 8.455], [9.437, 9.878, 11.092], [4.485, 0.013, 5.186], [9.166, 3.272, 12.844], [4.47, 0.942, 7.701], [3.487, 3.468, 14.282], [0.477, 1.61, 7.844], [4.698, 9.013, 7.249], [1.615, 8.083, 7.036], [8.616, 1.512, 14.832], [10.316, 5.919, 9.284], [4.222, 6.594, 6.53], [3.164, 6.011, 15.399], [8.173, 3.665, 10.526], [10.227, 4.294, 7.186], [6.672, 10.283, 8.563], [5.3, 8.124, 12.398], [3.338, 2.77, 10.699], [5.058, 1.201, 6.183], [0.22, 4.293, 11.235], [3.952, 9.093, 5.785], [10.041, 10.47, 9.691], [4.401, 7.62, 5.249], [2.312, 8.982, 5.826], [0.42, 6.954, 6.963], [4.252, 7.491, 11.313], [8.428, 6.353, 7.462], [4.34, 3.568, 9.708], [5.656, 6.439, 7.272], [0.166, 9.801, 12.206], [4.059, 3.789, 8.124], [0.006, 9.212, 13.732], [2.867, 1.085, 13.051], [7.205, 3.247, 9.331], [4.502, 2.638, 5.733], [7.608, 0.792, 7.664], [0.862, 3.185, 7.661], [8.03, 2.126, 8.536], [7.887, 7.131, 11.055], [4.732, 1.662, 15.643], [0.968, 5.049, 9.996], [9.959, 5.845, 7.702], [2.048, 3.235, 6.561], [8.952, 8.311, 10.843], [10.395, 0.1, 8.098], [7.129, 6.81, 9.647], [1.39, 3.783, 9.088], [3.802, 5.15, 5.928], [4.392, 10.009, 9.829], [5.519, 9.711, 12.426], [8.996, 0.065, 7.235], [5.152, 7.544, 16.469], [9.564, 2.728, 14.35], [0.916, 9.347, 7.837], [2.851, 5.065, 14.178], [5.758, 2.71, 9.873], [6.76, 7.448, 12.154], [6.688, 1.162, 6.348], [2.169, 5.956, 10.516], [2.917, 7.122, 7.444], [8.699, 5.852, 11.836], [3.49, 2.793, 20.5], [8.97, 4.294, 17.77], [8.489, 9.303, 17.114], [6.477, 0.696, 24.598], [7.565, 3.621, 19.195], [0.475, 9.215, 17.618], [8.407, 6.473, 22.958], [2.067, 6.54, 17.754], [1.285, 4.835, 13.834], [9.671, 4.432, 22.216], [0.897, 1.314, 17.592], [5.194, 1.713, 17.694], [0.28, 5.151, 17.892], [4.813, 7.139, 19.086], [7.465, 4.428, 16.292], [6.497, 6.254, 19.786], [-0.174, 2.762, 21.163], [5.005, 6.273, 23.467], [8.854, 7.933, 20.841], [5.277, 2.808, 21.513], [5.915, 4.385, 20.198], [3.318, 9.864, 23.426], [4.524, 9.074, 19.703], [9.94, 6.299, 21.568], [7.344, 8.051, 22.251], [3.48, 9.422, 15.455], [6.281, 9.365, 15.255], [7.81, 6.362, 15.496], [6.39, 5.274, 24.441], [9.22, 4.061, 15.193], [0.11, 7.974, 22.721], [5.237, 10.315, 23.407], [2.134, 7.136, 19.644], [6.388, 8.987, 20.648], [7.151, 3.139, 22.508], [6.008, 6.584, 21.718], [4.16, 3.385, 17.877], [3.345, 7.953, 21.113], [1.729, 2.936, 22.342], [7.003, 2.641, 17.307], [2.482, 1.008, 22.17], [5.803, 8.343, 23.578], [8.642, 2.234, 20.074], [7.116, 0.356, 20.026], [2.975, 5.286, 19.677], [6.123, 0.728, 21.79], [4.363, 4.56, 22.444], [5.817, 10.323, 18.529], [3.251, 7.004, 23.969], [2.654, 4.457, 21.476], [8.985, 10.153, 19.745], [2.314, 2.808, 18.648], [8.286, 9.73, 22.869], [9.63, 1.264, 22.313], [1.149, 1.304, 20.324], [8.642, 2.86, 24.547], [-0.095, 6.499, 16.416], [1.578, 6.099, 21.935], [4.198, 1.75, 22.994], [1.685, 10.384, 18.932], [6.071, 2.061, 19.634], [7.919, 1.388, 23.428], [3.384, 10.498, 20.58], [9.978, 9.693, 21.7], [8.044, 4.515, 23.642], [0.778, 3.871, 19.719], [0.102, 6.573, 19.443], [7.711, 7.412, 18.468], [2.201, 8.132, 22.725], [1.196, 10.063, 22.474], [9.467, 8.401, 18.827], [7.182, 7.879, 16.589], [1.735, 7.942, 16.101], [1.657, 3.956, 17.185], [9.81, 0.343, 16.452], [4.088, 5.568, 17.518], [0.787, 10.051, 14.935], [8.942, 9.173, 14.144], [3.274, 1.008, 18.043], [7.284, 10.636, 13.603], [9.814, 6.111, 14.435], [2.917, 8.804, 18.509], [0.681, 7.741, 13.925], [6.421, 5.264, 17.793], [3.508, 5.363, 12.69], [5.652, 1.968, 13.197], [0.766, 8.892, 20.134], [0.595, 2.21, 14.359], [1.792, 2.901, 12.543], [2.533, 0.963, 15.22], [8.3, 5.296, 20.172], [4.446, 0.886, 11.526]]}, "run_times": ["melt and quench of 2 cells with the learned potential PET-MAD, 64 runs (164 atoms): 2,312 to 5,777 s each on 4 vCPUs (AMD EPYC, Intel Xeon).", "r²SCAN relaxation in VASP, 128 runs (164 atoms): 1,114 to 4,416 s each on 16 vCPUs (AMD EPYC, Intel Xeon).", "HSE06 single point in VASP, 4 runs (164 atoms): 1,417 to 2,151 s each on 16 vCPUs (AMD EPYC)."]}